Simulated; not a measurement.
{"formula": "HfZrRhIr", "space_group": "F-43m", "property": "Mössbauer parameters", "of": {"nucleus": "193Ir"}, "method": {"name": "r²SCAN", "program": "dft", "known_error": "In our tests its isomer shifts missed 7 measured ones by 0.12 mm/s on average, of a range of 2.5, but none was in an alloy."}, "notes": ["The parameters are for atoms at rest. They are calculated with harder PAW data than usual. Velocities are for the γ ray of 73 keV.", "The isomer shift is against Ir metal, from the density at the nucleus by a straight line that is fitted to the measured shifts of 7 sites. So few sites make the known error itself unsure, and five of them are complex ions, which we calculated in salts of our own choice.", "The values leave out spin–orbit coupling."], "structure": {"cell": {"a": 6.546}, "sites": [["Hf", "4a", 0, 0, 0], ["Zr", "4b", 0.5, 0.5, 0.5], ["Rh", "4c", 0.25, 0.25, 0.25], ["Ir", "4d", 0.75, 0.75, 0.75]], "relaxed_in": "r²SCAN", "starting_structure": "a calculated one from the Alexandria database"}, "values": {"sites": {"Ir": {"isomer_shift_mm_per_s": 1.99, "quadrupole_splitting_mm_per_s": 0}}}, "ground_state": {"method": "r²SCAN", "program": "dft", "energy_above_hull_meV_per_atom": 92, "magnetic_order": "none"}, "notes_on_the_results": {"notes": ["By Löwdin's projections, Ir's d orbitals hold 7.98 electrons. These counts move charge from anions to cations, so they compare only between sites with like neighbours, and to about 0.03 electron."]}, "run_times": {"this_property": ["r²SCAN single point with electric field gradients, 2 runs (4 atoms, 800 eV cutoff): 42 s (18×18×18 k-mesh) and 1.9 min (24×24×24 k-mesh) on 4 vCPUs (AMD EPYC).", "r²SCAN single point (4 atoms, 14×14×14 k-mesh): 17 s on 4 vCPUs (AMD EPYC).", "Together these used 12 vCPU-minutes."]}}